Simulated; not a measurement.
{"formula": "SrMgF4", "space_group": "Cmcm", "property": "Seebeck coefficient against doping and temperature", "of": {"carriers": "holes"}, "method": {"name": "Boltzmann equation at a constant relaxation time, on r²SCAN's bands with spin–orbit coupling", "program": "The DFT code and BoltzTraP2 26.3.1", "known_error": "In our only tests with gaps over 1 eV in r²SCAN, on three oxides and TiCoSb, whose gaps reach 2.2 eV, it fell short of all 14 measured coefficients, typically by a third."}, "notes": ["BoltzTraP2 interpolated the bands from 131 k-points that symmetry leaves distinct, and misses further points near the edges by about 1 meV.", "Each mass is that of one parabolic band with as many holes and the same conductivity or Seebeck coefficient.", "While one sign of carrier conducts, the coefficient depends on how the relaxation time changes with energy, and not on its length. The second set of values has scattering in proportion to the density of states, which in doped crystals missed measurements by more, nearly always falling short, and sometimes had the wrong sign.", "Doping only moves the Fermi level in the static crystal's bands, which is crude at 10²¹ per cm³. Phonon drag and polarons are left out, and whether the crystal can be so doped or so heated isn't calculated.", "The remaining notes are on the crystal's structure and ground state.", "A real form can lie above another if it is made at high pressure or temperature. DFT can also misrank two forms, as r²SCAN puts rutile above anatase, and hcp Co above bcc.", "The gap of a halide in r²SCAN is typically 25 to 35% too narrow, by our tests."], "caution": "Some of these results are doubtful; see the notes after them.", "structure": {"cell": {"a": 4.031, "b": 14.581, "c": 5.511}, "sites": [["Sr", "4c", 0, 0.3358, 0.25], ["Mg", "4c", 0, 0.0904, 0.25], ["F", "4a", 0, 0, 0], ["F", "4c", 0, 0.6, 0.25], ["F", "8f", 0, 0.1873, 0.0014]], "relaxed_in": "r²SCAN", "starting_structure": "a calculated one from the Materials Project"}, "values": {"net_doping_per_cm3": [1e+18, 1e+19, 1e+20, 1e+21], "seebeck_coefficient_microvolt_per_K": {"300 K": [807, 609, 410, 211], "600 K": [865, 667, 468, 270], "900 K": [896, 698, 500, 301]}, "seebeck_coefficient_with_scattering_by_density_of_states_microvolt_per_K": {"300 K": [798, 600, 401, 198], "600 K": [847, 649, 450, 252], "900 K": [878, 680, 482, 283]}, "seebeck_coefficient_by_axis_microvolt_per_K": {"a": {"300 K": [803, 604, 406, 206], "600 K": [852, 654, 455, 256], "900 K": [879, 681, 482, 283]}, "b": {"300 K": [854, 656, 459, 267], "600 K": [920, 723, 525, 326], "900 K": [978, 781, 583, 385]}, "c": {"300 K": [834, 636, 438, 244], "600 K": [921, 723, 524, 327], "900 K": [944, 746, 548, 348]}}, "conductivity_over_relaxation_time_1e18_per_ohm_m_s": {"300 K": [0.0032, 0.032, 0.32, 3.2], "600 K": [0.0029, 0.029, 0.28, 2.8], "900 K": [0.0025, 0.025, 0.25, 2.4]}, "conductivity_over_relaxation_time_by_axis_1e18_per_ohm_m_s": {"a": {"300 K": [0.0083, 0.083, 0.83, 8.2], "600 K": [0.0069, 0.069, 0.69, 6.7], "900 K": [0.0056, 0.056, 0.56, 5.5]}, "b": {"300 K": [0.00014, 0.0014, 0.014, 0.15], "600 K": [0.00019, 0.0019, 0.019, 0.2], "900 K": [0.00023, 0.0023, 0.023, 0.24]}, "c": {"300 K": [0.0011, 0.011, 0.11, 1.1], "600 K": [0.0014, 0.014, 0.14, 1.5], "900 K": [0.0016, 0.016, 0.16, 1.6]}}, "fermi_level_below_the_valence_band_top_eV": {"300 K": [-0.19, -0.14, -0.07, -0.01], "600 K": [-0.43, -0.31, -0.19, -0.06], "900 K": [-0.67, -0.49, -0.31, -0.13]}, "conductivity_mass_in_electron_masses": {"300 K": [8.8, 8.8, 8.8, 8.9], "600 K": [9.9, 9.9, 9.9, 10], "900 K": [11, 11, 11, 12]}, "seebeck_mass_in_electron_masses": {"300 K": [11, 11, 11, 11], "600 K": [8.9, 8.9, 8.9, 8.6], "900 K": [7.5, 7.5, 7.5, 7.4]}, "highest_power_factor_over_relaxation_time_1e10_W_per_m_K2_s": {"300 K": 14, "600 K": 20, "900 K": 22}, "doping_at_that_power_factor_per_cm3": {"300 K": 1e+21, "600 K": 1e+21, "900 K": 1e+21}, "seebeck_coefficient_at_that_power_factor_microvolt_per_K": {"300 K": 211, "600 K": 270, "900 K": 301}, "gap_of_these_bands_eV": 7.36}, "ground_state": {"method": "r²SCAN", "program": "dft", "energy_above_hull_meV_per_atom": 54, "magnetic_order": "none"}, "notes_on_the_results": {"notes": ["The holes are so heavy that they may hop rather than move in bands, which the calculation assumes.", "The bands have a gap of 7.36 eV, against a gap of 7.36 eV without spin–orbit coupling.", "Within 0.3 eV of their top, the valence bands have maxima at the zone-boundary point k = (0.5, 0.5, 0) (one valley), at the zone-boundary point k = (0.5, 0.5, 0.5) (one valley, 0.03 eV lower), at the zone-boundary point k = (0.5, 0.5, 0) (2 valleys, 0.07 eV lower), at a point near k = (0.45, 0.01, 0) (2 valleys, 0.11 eV lower) and further off at other points. Here k is in the reciprocal axes of the conventional cell. Valleys with a barrier of under 15 meV between them count as one.", "The values without an axis are for grains of all orientations side by side. It can conduct under 5% as well along b as it does at best, so the coefficient there is of little use.", "The highest power factor is sought among the dopings of 10¹⁷ to 10²¹ per cm³ that give the coefficient the carriers' own sign, and leave the Fermi level within 0.5 eV of the gap. At 300, 600 and 900 K it is still rising at one of those limits.", "The remaining notes are on the crystal's structure and ground state.", "Another structure of this formula, a measured one (COD 2012071) in space group P2_1, lies 38 meV per atom below the crystal."]}, "run_times": {"this_property": ["r²SCAN+SOC single point with band energies, 3 runs (12 atoms, 60 k-points): from 10 s (bands at 29 k-points) to 17 s (bands at 91 k-points) on 16 vCPUs (AMD EPYC), summing to 40 s.", "BoltzTraP2, band interpolation and Boltzmann transport (12 atoms, 15 bands, 131 irreducible k-points): 8 s on 4 vCPUs (AMD EPYC).", "BoltzTraP2, band interpolation and search for valleys (12 atoms, 15 bands, 131 irreducible k-points): 3 s on 4 vCPUs (AMD EPYC).", "Together these used 11 vCPU-minutes."]}}